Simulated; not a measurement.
{"formula": "AlN", "space_group": "P6_3mc", "property": "point defect", "of": {"defect": "Sc on Al's site"}, "method": {"name": "DD-RSH-CAM supercell at one k-point, with the atoms relaxed from where r²SCAN left them after a search in PBEsol, and corrected for its size, with r²SCAN's changes of energy in a larger supercell of 156 atoms", "program": "VASP 6.6.1, with our DFT code for the band gap and the permittivities, and pydefect 0.10.1 for the correction", "known_error": "This sort of defect wasn't checked systematically, but donors' levels deeper than 0.1 eV were 0.4 eV from measured ones on average, and anion vacancies' 0.2 eV; those tests had no larger supercell and no relaxation in the hybrid. This method failed a later check on 3d metals on a host atom's site, though it would have passed without the cases in Ge. It missed 4 of 13 measured levels, and we allowed at most a fifth. With each missed one put at a band edge, it was off by 27% of the gap on average, and a guess of mid-gap by 28%. That leaves out 32 more, which it hadn't settled or hadn't been run for. Of the 8 in hosts other than Ge it missed 1, and was off by 19%, against that guess's 23%."}, "notes": ["Charges from +2 to −4 were calculated, in a supercell of 64 atoms whose images lie 9.6 Å apart. There, at one mean-value k-point, away from Γ, VASP relaxed 28 defect structures with PBEsol, and then, with r²SCAN, the best at each charge that the defect held. A relaxation stops, often at its first step in the second functional, once it is predicted to gain under 4 meV more in the first or 8 meV in the second, and that gain is counted. One that runs out of steps may have up to 50 meV left. The size correction (after Kumagai and Oba) uses a static permittivity of 7.7 to 9.1 by axis.", "Where Sc has a partly filled d or f shell, its levels are less sure, since its starting structures and spins are r²SCAN's, and a hybrid too can misplace such a shell.", "An electron that might trap itself beside it wasn't sought. Only the nearest neighbours are listed, so longer bonds may be left out.", "The remaining notes are on the crystal's structure and ground state.", "The gap in r²SCAN is typically 20 to 30% too narrow, by our tests."], "caution": "Some of these results are doubtful; see the notes after them.", "structure": {"cell": {"a": 3.107, "c": 4.979}, "sites": [["Al", "2b", "1/3", "2/3", 0], ["N", "2b", "1/3", "2/3", 0.3816]], "relaxed_in": "r²SCAN", "starting_structure": "a measured one from the Crystallography Open Database"}, "values": {"host_band_gap_eV": 6.47, "stable_charges": [1, 0, -1], "transition_levels": [{"charges": "+1/0", "above_valence_band_eV": 0.41, "below_conduction_band_eV": 6.06}, {"charges": "0/-1", "above_valence_band_eV": 6.41, "below_conduction_band_eV": 0.06}], "capture_of_a_carrier": {"charge_before": 1, "captures": "electron", "zero_phonon_line_eV": 6.06, "relaxation_energy_eV": 0.86, "mean_phonon_energy_meV": 75, "huang_rhys_factor": 11.4, "classical_barrier_to_nonradiative_capture_eV": 7.89, "emission_peak_if_radiative_eV": 5.2, "emission_width_at_300_K_eV": 0.63}}, "ground_state": {"method": "r²SCAN", "program": "our DFT code", "energy_above_hull_meV_per_atom": 0, "magnetic_order": "none"}, "notes_on_the_results": {"notes": ["VASP then relaxed the perfect cell and seven of the defect's structures in DD-RSH-CAM, on the same lattice. The perfect cell's atoms hardly moved. The valence-band top is the perfect cell's highest level, moved by r²SCAN's step from its k-point to the true top, and the gap of 6.5 eV is DD-RSH-CAM's by our DFT code. DD-RSH-CAM's share of exact exchange falls from 100% at short range to 24% at long range, which is the inverse of the crystal's electronic permittivity, and is half way between at 0.3 Å.", "With r²SCAN, VASP also relaxed the states that are stable or nearly so in a larger supercell, of 156 atoms whose images lie 12.3 Å apart, and corrected them likewise. That changed their energies by −0.03 eV at +1, 0.00 eV at 0 and −0.01 eV at −1. DD-RSH-CAM wasn't run in that cell, and its energies at those charges are given the same changes.", "As the Fermi level rises through the gap, the defect's charge goes from +1 to 0, then −1. (+1/0) lies 0.41 eV above the valence-band top and 6.06 eV below the conduction-band bottom. (0/−1) lies 6.41 eV above the valence-band top and 0.06 eV below the conduction-band bottom.", "Counting from the valence-band top, the study from r²SCAN's energies, in HSE06's gap of 5.6 eV, has (+1/0) at 0.14 eV. That puts (+1/0) 5.46 eV below HSE06's conduction-band bottom. That study's energy at a charge of +1 isn't plain r²SCAN's, whose self-interaction tends to spread a carrier. The trapped hole's energy is taken from its orbital, as calculated in the same structure without that carrier.", "At a charge of 0, it has 4 N at 2.03 to 2.07 Å, where Al had 4 N at 1.89 Å. At a charge of −1, with one unpaired electron and 57% of the atoms' spin on one Sc, it has 4 N at 2.06 to 2.15 Å, where Al had 4 N at 1.89 Å. At a charge of +1, with one unpaired electron and 65% of the atoms' spin on one N, it has 4 N at 2.02 to 2.15 Å, where Al had 4 N at 1.89 Å.", "The defect's own relaxation in DD-RSH-CAM gained 0.01 eV at +2, 0.04 eV at +1, 0.01 eV at 0, 0.01 eV at −1, 0.02 eV at −2, 0.02 eV at −3 and 0.02 eV at −4.", "At a charge of +1 the defect can capture an electron from the conduction-band bottom, which frees 6.06 eV. The atoms then move, by 1.3 amu^½ Å in mass-weighted distance, and give 0.86 eV to phonons, so the emission peaks at 5.20 eV. Of that relaxation, 0.23 eV is the correction for the cell's size, mostly for the ions' polarisation beyond it. The motion and its forces are only those within the cell. By the forces that set off that motion, the phonons' mean energy is 75 meV, and so the Huang–Rhys factor is 11. That makes the band 0.60 eV wide at half its height in the cold, and 0.63 eV at 300 K. The two states' parabolas cross 7.9 eV up, which is the classical barrier to capture without light. Any error in DD-RSH-CAM's gap passes into these energies. Stiff modes rule the phonons' mean energy, so the Huang–Rhys factor is a lower bound. This hybrid's light wasn't checked against measurement.", "The level (0/−1) lies so near the conduction-band bottom that the charge −1 may not be stable.", "The remaining notes are on the crystal's structure and ground state.", "Only estimates put some other structures of this formula higher, so one may still be lower. They rest partly on a stored DFT result in our DFT code's r²SCAN, and partly on structures that a learned potential relaxed, and DFT didn't."]}, "run_times": {"this_property": ["Our DFT code, r²SCAN DFPT permittivity and Born charges with their ground state (4 atoms, 320 k-points, 320-point k-mesh for the density and further k-points of its own for the field's response): 12 s on 4 vCPUs (Intel Xeon).", "Our DFT code, RPA@r²SCAN dielectric matrix at one q-point with its ground state (4 atoms, 18 k-points, 374 empty bands, 150 eV screening cutoff): 3 s on 4 vCPUs (AMD EPYC).", "Our DFT code, DD-RSH-CAM single point (4 atoms, 144 k-points): 3 s on 16 vCPUs (AMD EPYC).", "Our DFT code, r²SCAN single point (4 atoms, 320 k-points): 4 s on 4 vCPUs (AMD EPYC).", "Our DFT code, HSE06 single point (4 atoms, 144 k-points): 3 s on 16 vCPUs (AMD EPYC).", "Our DFT code, r²SCAN single point with band energies (4 atoms, 600 k-points, bands at 4 k-points): 4 s on 4 vCPUs (AMD EPYC).", "Our DFT code, r²SCAN DFPT Γ-point phonons, permittivity and Born charges with their ground state (4 atoms, 320 k-points, 320-point k-mesh for the density and further k-points of its own for the field's response): 8 s on 4 vCPUs (Intel Xeon).", "pydefect, finite-size charge corrections, 43 runs: 2 to 3 s each on 4 vCPUs, summing to 89 s.", "Its runs, timed or not, include those on the perfect crystal, and the semilocal search for the defect's structures."]}}